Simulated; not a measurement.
{"formula": "BiMnGaO5", "space_group": "Pbam", "property": "band gap", "method": {"name": "HSE06, without phonons or spin–orbit coupling, but for the values that name the coupling", "program": "dft", "known_error": "In our tests on 44 magnetic insulators of 3d metals, HSE06 missed the measured gap, mostly an edge of absorption, by 0.7 eV on average, and was usually too wide."}, "notes": ["HSE06's band edges were sought on its k-mesh, at points where the ground state's bands lie at or near their edges, and where its own levels pointed to a narrower gap. So a place that symmetry doesn't fix is usually taken from those bands, and is only rough.", "That is with the moments along c, and is only an estimate, since a magnet's band edges may be other states in the two methods.", "Coordinates of k are in the reciprocal axes of the conventional cell.", "The remaining notes are on the crystal's structure and ground state.", "r²SCAN+U can choose the wrong magnetic order, or give one to a crystal that really has none."], "caution": "The crystal's structure or ground state is in some doubt; see the notes after the results.", "values": {"band_gap_eV": 2.22, "gap_type": "indirect", "valence_top_at": "near k = (0.1, 0.29, 0.5)", "conduction_bottom_at": "Γ", "least_direct_gap_eV": 2.44, "least_direct_gap_at": "near k = (0.28, 0.29, 0.47)", "band_gap_with_spin_orbit_eV": 2.17, "sizes_of_the_largest_moments_within_atomic_spheres_μB": {"Mn": 2.62}}, "structure": {"cell": {"a": 7.479, "b": 8.577, "c": 5.746}, "sites": [["Bi", "4g", 0.1451, 0.3355, 0], ["Mn", "4e", 0, 0, 0.2549], ["Ga", "4h", 0.1121, 0.6455, 0.5], ["O", "4f", 0, 0.5, 0.2824], ["O", "4g", 0.1547, 0.0531, 0], ["O", "4h", 0.1491, 0.0712, 0.5], ["O", "8i", 0.1079, 0.7988, 0.2531]], "relaxed_in": "r²SCAN+U (U = 1.7 eV on Mn)", "starting_structure": "a guess, made by putting other elements into another crystal's structure, and relaxing or resizing it with learned potentials"}, "ground_state": {"method": "r²SCAN+U", "program": "dft", "energy_above_hull_meV_per_atom": 0, "band_gap_eV": 1.38, "band_gap_with_spin_orbit_eV": 1.33, "magnetic_order": "antiferromagnetic"}, "notes_on_the_results": {"notes": ["The gap with spin–orbit coupling is HSE06's, less the 0.05 eV that the coupling takes from the gap in r²SCAN+U on this structure.", "The remaining notes are on the crystal's structure and ground state.", "In rougher runs, whose k-points may differ, another magnetic order has nearly the lowest one's energy, and a gap in r²SCAN+U that is about 0.3 eV narrower."]}, "run_times": {"this_property": ["HSE06 single point with band energies (32 atoms, 24 k-points, bands at 8 k-points, spin-polarised): 2.2 min on 16 vCPUs (AMD EPYC)."]}}